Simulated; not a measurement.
{"formula": "MgTiO3", "space_group": "R-3", "property": "the optical frequencies, with the atoms that move in each", "method": {"name": "lattice dynamics at Γ, starting from the crystal as relaxed in optB86b-vdW", "program": "VASP 6.6.1", "run_in": "optB86b-vdW", "as_run": ["VASP calculated the vibrations at Γ from displacements in optB86b-vdW, for the relaxed crystal."], "in_general": "The harmonic frequencies at the zone centre of the primitive cell are calculated in the ground state's own method and magnetic order, for a metal or an insulator. They leave out the longitudinal shift, anharmonicity and the rest of the zone, so they can't show that a crystal is stable. Against 15 or more crystals' measurements, r²SCAN's and HSE06's highest frequency was typically 2 or 3% off, more if soft. Our DFT code gives the force constants, or VASP the forces on displaced atoms, from which our own scripts take them. The scripts impose the crystal's symmetry and the acoustic sum rule, and find the modes."}, "notes": ["VASP calculated the vibrations at Γ from displacements in optB86b-vdW, for the relaxed crystal."], "structure": {"cell": {"a": 5.069, "c": 13.915}, "sites": [["Mg", "6c", 0, 0, 0.1451], ["Ti", "6c", 0, 0, 0.3561], ["O", "18f", 0.0175, 0.3716, 0.92]], "relaxed_in": "optB86b-vdW", "starting_structure": "a measured one from the Crystallography Open Database"}, "values": {"lowest_optical_vibration_at_Γ_in_cm⁻¹": 223, "highest_vibration_at_Γ_without_the_longitudinal_shift_in_cm⁻¹": 703}, "notes_on_the_results": {"notes": ["Optical vibrations at Γ in cm⁻¹, each with the element that has the largest share of its kinetic energy: 223 (76% Ti), 261 (×2, 45% O), 277 (×2, 86% O), 297 (72% Mg), 300 (58% O), 314 (×2, 51% Ti), 319 (×2, 54% Mg), 345 (×2, 59% Mg), 387 (95% O), 401 (46% O), 434 (×2, 92% O), 476 (×2, 63% O), 481 (98% O), 494 (64% O), 542 (×2, 85% O), 636 (×2, 84% O), 694 (93% O), 703 (98% O). In a polar crystal these are the transverse frequencies.", "Each element's frequency in cm⁻¹, if one of its atoms moved in every primitive cell, all in step, with the other atoms held, as a root mean square over sites and directions: Mg 317, Ti 347 and O 461. The root mean square of all the frequencies at Γ, with the three acoustic ones as zero, is 414 cm⁻¹."]}, "run_times": {"this_calculation": ["VASP, optB86b-vdW forces in one displaced cell for Γ phonons, 10 runs (10 atoms, 98 k-points): 98 s to 4.5 min each on 16 vCPUs, summing to 27 min."]}}